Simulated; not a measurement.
{"formula": "MoSb4O12", "space_group": "I4/mmm", "property": "a calculation that gave no result", "of": {"calculation": "magnetocrystalline anisotropy", "settings": {"functional": "r2SCAN", "self-consistent": false}}, "method": {"name": "magnetocrystalline anisotropy, for the crystal as relaxed in r²SCAN+U (U = 2.7 eV on Mo)", "program": "dft"}, "notes": ["The remaining notes are on the crystal's structure and ground state.", "The gap in r²SCAN+U may be too narrow, but a U on Mo or W can also open a gap in a crystal that is really a metal.", "r²SCAN+U can choose the wrong magnetic order, or give one to a crystal that really has none."], "structure": {"cell": {"a": 7.67, "c": 7.271}, "sites": [["Mo", "2a", 0, 0, 0], ["Sb", "8f", 0.25, 0.25, 0.25], ["O", "8h", 0.3087, 0.3087, 0], ["O", "16n", 0, 0.232, 0.1749]], "relaxed_in": "r²SCAN+U (U = 2.7 eV on Mo)", "starting_structure": "a calculated one from the Alexandria database"}, "ground_state": {"method": "r²SCAN+U", "program": "dft", "energy_above_hull_meV_per_atom": 72, "magnetic_order": "antiferromagnetic"}, "notes_on_the_results": {"notes": ["The anisotropy is not settled, since second variation couldn't be solved, and self-consistent runs alone aren't made for an order of so low a symmetry. The finest k-mesh has 30 points, with a smearing of 0.05 eV."]}, "run_times": {"this_calculation": ["r²SCAN single point with force-theorem magnetic anisotropy, stopped by an error (34 atoms, 30 k-points, spin-polarised): 58 s on 16 vCPUs (AMD EPYC).", "r²SCAN single point (34 atoms, 30 k-points, spin-polarised): 19 s on 16 vCPUs (AMD EPYC).", "pymatgen, Ewald sums of magnetic dipoles: 1 s on 4 vCPUs (AMD EPYC).", "Together these used 21 vCPU-minutes."]}}